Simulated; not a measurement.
{"formula": "Ti3FeRh2Al3", "space_group": "P-62m", "property": "magnetic ground state among collinear orders", "method": {"name": "r²SCAN", "program": "dft", "known_error": "On metals of V to Ni other than oxides and halides in our tests, it told rightly whether a magnet has a net moment or is an antiferromagnet in 82 of 96, made strong magnets' net moments 14% too large on average, and gave moments to 13 of 22 that have no magnetic order. Its competing phases and elements may have used any of our builds. Put on one zero, their energies agreed within 0.13 meV per atom in nine of ten, but about one magnetic run in fifty ended in another state."}, "notes": ["The moments are spins alone, and a site's is that within a sphere whose radius is about 0.4 of its atom's shortest bond.", "r²SCAN puts the magnetic metals Cr, Fe and Co too low in energy beside many of their compounds, so one that has been made can seem unstable, most of all where that element is among its competing phases.", "Plain r²SCAN's moments in the antiferromagnetic metals that we tested were about right where the measured ones are large, but 1 to 2 μB too high where those are about 2 μB or less. Plain r²SCAN also gives moments, small or large, to many metals that have no magnetic order."], "caution": "Some of these results are doubtful; see the notes after them.", "values": {"magnetic_order": "antiferromagnetic", "kind_of_order_is_decided_in_this_method": false, "net_moment_μB_per_formula_unit": 0.0, "site_moments_μB": {"Ti": [0.14, -0.14], "Fe": [0.68, -0.68]}, "list_of_orders": [{"order": "the ground state's order (spins opposed in 2/3 of the Fe–Fe pairs at 7.16 Å)", "energy_meV_per_magnetic_atom": -2.0}, {"order": "parallel spins on Fe", "energy_meV_per_magnetic_atom": 0}, {"order": "no moments", "energy_meV_per_magnetic_atom": 24}]}, "structure": {"cell": {"a": 7.157, "c": 2.946}, "sites": [["Ti", "3f", 0.2659, 0, 0], ["Fe", "1b", 0, 0, 0.5], ["Rh", "2c", "1/3", "2/3", 0], ["Al", "3g", 0.6182, 0, 0.5]], "relaxed_in": "r²SCAN", "starting_structure": "a calculated one from the Alexandria database"}, "ground_state": {"method": "r²SCAN", "program": "dft", "energy_above_hull_meV_per_atom": 82}, "notes_on_the_results": {"notes": ["By their coarse meshes of k-points, the list's energies can be several meV off.", "The magnetic order is undecided, since the lowest states are too close to rank with confidence. The values are for one of them. Spins are parallel out to 5.89 Å, and opposed in 2/3 of the Fe–Fe pairs at 7.16 Å and in 2/3 at 7.74 Å. The spins form alternating (100) layers, 6.2 Å apart.", "This is the lowest state found from 12 collinear starts. The list's distances and energies, per Fe, are from rougher runs with fewer k-points, on the structure relaxed from parallel spins. With the two compared states relaxed and with the full k-points, this state lies 2.2 meV per Fe below the state whose large Fe spins are parallel."]}}